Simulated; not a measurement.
{"formula": "Al2Sn2S5", "space_group": "Pna2_1", "property": "piezoelectric response", "method": {"name": "r²SCAN, from the Berry phases and stresses of strained cells, the Born charges and the vibrations at Γ, at 0 K", "program": "dft", "known_error": "In our tests of r²SCAN on three crystals like wurtzite, d₃₃ was 2 to 20% from the measured one, and a soft crystal's coefficients, or those whose electrons' and atoms' parts largely cancel, can be much further off."}, "notes": ["The coefficients are the independent ones of one domain, in Voigt's notation, with x along a and y in the plane of a and b. e is for a held strain, and d for a free crystal. Both change sign in the inverted crystal.", "The values leave out spin–orbit coupling.", "The remaining notes are on the crystal's structure and ground state.", "The gap in r²SCAN is typically 20 to 30% too narrow, by our tests."], "values": {"largest_longitudinal_e_C_per_m2": 0.78, "largest_longitudinal_d_pC_per_N": 19.9, "largest_shear_d_pC_per_N": 24.2, "size_of_hydrostatic_d_pC_per_N": 6.2, "largest_longitudinal_g_mV_m_per_N": 93.6, "largest_thickness_coupling_k2_percent": 5.9, "largest_shear_thickness_coupling_k2_percent": 4.2, "largest_clamped_film_e31f_C_per_m2": 0.47, "largest_harvesting_figure_GPa": 1.1, "e_C_per_m2": {"e15": 0.14, "e24": -0.02, "e31": 0.24, "e32": -0.06, "e33": -0.78}, "d_pC_per_N": {"d15": 10.6, "d24": -0.8, "d31": 8.6, "d32": 5.1, "d33": -19.9}, "elastic_constants_GPa": {"C11": 57.8, "C12": 7.6, "C13": 14.8, "C22": 48.6, "C23": 18.7, "C33": 50.6, "C44": 25.0, "C55": 12.8, "C66": 10.6}}, "structure": {"cell": {"a": 12.573, "b": 6.327, "c": 10.958}, "sites": [["Al", "4a", 0.1815, 0.1502, 0], ["Al", "4a", 0.2321, 0.6463, 0.1668], ["Sn", "4a", 0.0157, 0.4496, 0.5245], ["Sn", "4a", 0.039, 0.0475, 0.298], ["S", "4a", 0.0084, 0.1409, 0.0586], ["S", "4a", 0.0634, 0.6456, 0.2419], ["S", "4a", 0.172, 0.986, 0.8151], ["S", "4a", 0.2133, 0.4847, 0.6381], ["S", "4a", 0.2269, 0.4893, 0.9837]], "relaxed_in": "r²SCAN", "starting_structure": "a guess, made by putting other elements into another crystal's structure, and relaxing or resizing it with learned potentials"}, "ground_state": {"method": "r²SCAN", "program": "dft", "energy_above_hull_meV_per_atom": 0, "magnetic_order": "none"}, "notes_on_the_results": {"notes": ["The longitudinal e is largest in size along c, at −0.78 C/m². Of that, +0.12 comes from the electrons with the atoms held, and −0.90 from the atoms' shifts, to which the vibration at 56 cm⁻¹ (78% Sn and 18% S, by kinetic energy) gives −0.61.", "A plate's most nearly longitudinal thickness vibration has a coupling k² of up to 5.9%, with the plate's normal along c. Along it, the static permittivity with the cell held is 22.0, and the stiffness against stretching is 51 GPa. A shear thickness vibration's k² is up to 4.2%, with the normal along (x, y, z) = (0.57, 0.00, 0.82). Its motion is along (x, y, z) = (0.85, 0.00, −0.53), with an e of 0.41 C/m² in size and a stiffness at zero field of 18.8 GPa. The static permittivity along that normal is 23.1.", "In a film that its substrate holds in the plane, the transverse coefficient e₃₁,f, which is the charge on its faces for a stretch in the plane, is up to 0.47 C/m² in size, with the film's normal along c. With that normal, e₃₁,f is +0.47 C/m² for a stretch along (x, y, z) = (1.00, 0.00, 0.00), against +0.23 for one across that. Of the +0.47, −0.37 comes from the electrons with the atoms held, and +0.84 from the atoms' shifts, to which the vibration at 56 cm⁻¹ (78% Sn and 18% S, by kinetic energy) gives +0.53. The harvesting figure e₃₁,f²/ε is up to 1.1 GPa, with the normal along c, where the film's relative permittivity is 23.4.", "In size, the largest longitudinal d is 19.9 pC/N, along c. The largest voltage coefficient g of a plate with electrodes on its faces, which is d over the free crystal's permittivity, both along its normal, is 93.6 mV m/N, along c. The largest shear coefficient of any cut is 24.2 pC/N in size, with the field along (x, y, z) = (0.54, 0.00, 0.84), and the shear in a plane that contains the field. The hydrostatic coefficient, which is the polarisation that an equal pressure on all sides gives, is 6.2 pC/N in size. For a field along the polar axis, in whichever sense gives the larger result, the least of the three principal strain coefficients is −8.6 pC/N."]}, "run_times": {"this_property": ["r²SCAN DFPT Γ-point phonons, permittivity and Born charges with their ground state (36 atoms, 24 k-points, further k-points of its own for the field's response): 9.5 min on 16 vCPUs (Intel Xeon).", "r²SCAN single point with Berry-phase polarisation (36 atoms, 24 k-points): 70 s on 4 vCPUs (Intel Xeon).", "r²SCAN single point with Berry-phase polarisation, 6 runs (36 atoms, 24 k-points): 21 to 28 s each on 16 vCPUs (Intel Xeon), summing to 2.5 min.", "Together these used 3.3 vCPU-hours."]}}